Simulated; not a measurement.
{"formula": "Li4AmAs2", "space_group": "R-3m", "property": "electric field gradients and quadrupole couplings", "method": {"name": "r²SCAN", "program": "dft", "known_error": "In our tests on 74 crystals, none a known magnet or with a U, 83 quadrupole couplings lay typically 10% from the measured ones, but small ones can be far off, and in four salts with nearly degenerate d orbitals Fe's Mössbauer splittings were mostly 1.6 to 3 times too large."}, "notes": ["The gradients are for atoms at rest. Vzz is the tensor's principal value of largest size. A coupling is the size of eQVzz/h, for the isotope's tabulated quadrupole moment Q (Stone, IAEA, INDC(NDS)-0833, 2021). A site's number counts its element's sites in the structure's order.", "Spin–orbit coupling is left out, which can move the gradients at and beside Am. In our tests it moved some heavy elements' by next to nothing, and Bi's in Bi₂Se₃ by over half.", "The gradients are those of the magnetic state, whose order, uneven filling of the orbitals or slight distortion can give a site a gradient or an asymmetry that the structure's symmetry forbids. Where it makes a site's atoms differ, the largest is given. An NQR line leaves out the hyperfine field of that order, which would split it.", "The remaining notes are on the crystal's structure and ground state.", "Nearly all the compounds of Am from which the hull is built are copies of like elements' compounds, so a missing competing phase is likelier than usual.", "A partly filled 5f shell has several states in r²SCAN, and a calculation can end in one that is up to 0.1 eV per atom above the lowest, with another gap and another ranking of the magnetic orders. In our tests, r²SCAN's volumes for metals with moments on americium ran from 4 to 15% too large. In our tests against measurement, r²SCAN bound trivalent americium too weakly, by about 0.8 eV for each Am atom, and tetravalent by 0.4. So it can make americium divalent where it really isn't.", "The ground state's moments on americium are the spins alone, without the orbital moments that spin–orbit coupling brings. In trivalent americium, the usual kind, the orbital moment cancels the spin, so americium may really have no moment.", "DFT can miss strong correlation in the 5f bands of americium, so the real states at the Fermi level may be quite different.", "r²SCAN can give a metal moments that are too large, or that the real one lacks, and can choose the wrong order."], "caution": "Some of these results are doubtful; see the notes after them.", "values": {"sites": {"Li1": {"Vzz_1e21_V_per_m2": -0.09, "asymmetry": 0.0, "isotope": "7Li", "quadrupole_coupling_size_MHz": 0.082, "highest_NQR_line_MHz": 0.041}, "Li2": {"Vzz_1e21_V_per_m2": 0.25, "asymmetry": 0.0, "isotope": "7Li", "quadrupole_coupling_size_MHz": 0.237, "highest_NQR_line_MHz": 0.119}, "Am": {"Vzz_1e21_V_per_m2": null}, "As": {"Vzz_1e21_V_per_m2": 2.83, "asymmetry": 0.0, "Vzz_axis": "along c (towards a neighbouring Li)", "isotope": "75As", "quadrupole_coupling_size_MHz": 21.3, "highest_NQR_line_MHz": 10.6}}}, "structure": {"cell": {"a": 4.343, "c": 23.509}, "sites": [["Li", "6c", 0, 0, 0.1377], ["Li", "6c", 0, 0, 0.4266], ["Am", "3a", 0, 0, 0], ["As", "6c", 0, 0, 0.2497]], "relaxed_in": "r²SCAN", "starting_structure": "a guess, made by putting other elements into another crystal's structure, with its cell estimated from like compounds, by learned potentials and a fit to DFT's volumes"}, "ground_state": {"method": "r²SCAN", "program": "dft", "energy_above_hull_meV_per_atom": 8, "magnetic_order": "ferromagnetic"}, "notes_on_the_results": {"notes": ["In 10²¹ V/m², Vzz comes out as −5.19 (asymmetry 0.00) at Am. That isn't given as a value, since the f shell may be partly filled, and this calculation can't be relied on for which of its orbitals are filled.", "By Löwdin's projections, As's p orbital along the axis of Vzz holds 1.49 electrons, and the two across it 1.51 each on average. These counts move charge from anions to cations, so they compare only between sites with like neighbours, and to about 0.03 electron. In our tests an imbalance of under 0.2 electron followed the gradient poorly.", "At Li1 and Li2, a coarser mesh of k-points may change the gradient by up to a quarter, or by 0.04 × 10²¹ V/m² where it is small.", "The remaining notes are on the crystal's structure and ground state.", "Spin–orbit coupling takes the ground state's density of states at the Fermi level from 0.17 to 0.38 per eV per atom."]}, "run_times": {"this_property": ["r²SCAN single point with electric field gradients, 2 runs (7 atoms, spin-polarised): 30 s (1,728 k-points) and 62 s (3,200 k-points) on 16 vCPUs (Intel Xeon).", "r²SCAN single point (7 atoms, 864 k-points, spin-polarised): 27 s on 16 vCPUs (Intel Xeon).", "Together these used 32 vCPU-minutes."]}}